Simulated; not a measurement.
{"formula": "Ag2SeO3", "space_group": "P2_1/c", "property": "band gap under pressure", "method": {"name": "r²SCAN, from cells of slightly less and more volume with the shape and atoms relaxed, at 0 K", "program": "dft", "known_error": "In our tests of r²SCAN on nine mostly stiff crystals without moments, the gap's dE/d ln V was on average 1.0 eV from the measured one and its dE/dP 7 meV per GPa, though a soft crystal's error per GPa can be many times that."}, "notes": ["The remaining notes are on the crystal's structure and ground state.", "r²SCAN puts Cu's and Ag's filled d levels too high, so such a compound's gap is typically 0.8 to 1.5 eV too narrow, and can close."], "caution": "Some of these results are doubtful; see the notes after them.", "structure": {"cell": {"a": 4.823, "b": 10.358, "c": 6.982, "beta": 90.37}, "sites": [["Ag", "4e", 0.2227, 0.2493, 0.4034], ["Ag", "4e", 0.2303, 0.5846, 0.3729], ["Se", "4e", 0.2507, 0.5925, 0.8426], ["O", "4e", 0.1041, 0.1066, 0.6442], ["O", "4e", 0.273, 0.0344, 0.1869], ["O", "4e", 0.3118, 0.7188, 0.6885]], "relaxed_in": "r²SCAN", "starting_structure": "a measured one from the Crystallography Open Database"}, "values": {"gap_slope_with_pressure_meV_per_GPa": 2.3, "gap_slope_with_log_volume_eV": -0.1, "least_direct_gap_slope_with_log_volume_eV": -0.41, "hydrostatic_bulk_modulus_GPa": 44.7}, "ground_state": {"method": "r²SCAN", "program": "dft", "energy_above_hull_meV_per_atom": 0, "band_gap_eV": 2.22, "magnetic_order": "none"}, "notes_on_the_results": {"notes": ["With 2% less and more volume (steps of 0.02 in ln V), and the shape and atoms relaxed, the pressure changes by +0.99 and −0.80 GPa, which is a bulk modulus of 44.7 GPa. Each 1% of volume changes a by 0.27%, b by 0.10% and c by 0.63%, and the angles too.", "The r²SCAN gap changes by 0 meV when squeezed and by −4 meV when stretched, so dE/d ln V is −0.10 eV and dE/dP is 2.3 meV per GPa. The two sides differ, so that slope is rough.", "The least direct gap changes by +10 meV when squeezed and by −6 meV when stretched, so its dE/d ln V is −0.41 eV and its dE/dP is 9.1 meV per GPa.", "A slope of under 1 eV in the volume is within the method's error, so even its sign is unsure."]}, "run_times": {"this_property": ["r²SCAN relaxation in a fixed cell, 9 runs (24 atoms, 120 k-points): from 29 s (1 step) to 71 s (6 steps) on 16 vCPUs (AMD EPYC), summing to 6.5 min.", "r²SCAN single point with band energies, 3 runs (24 atoms, 36 k-points): from 12 s (bands at 36 k-points) to 13 s (bands at 35 k-points) on 16 vCPUs (AMD EPYC), summing to 38 s.", "Together these used 1.9 vCPU-hours."]}}